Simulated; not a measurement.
{"formula": "Ga7AlAs8", "space_group": "F-43m", "property": "shifts of the vibrations at Γ with pressure", "method": {"name": "harmonic modes at Γ, from force constants by perturbation theory in r²SCAN, in cells with 2% less and more volume, with the shape and atoms relaxed", "program": "The DFT code, with our own scripts for the modes and their slopes", "known_error": "In our tests on 14 insulators without moments, half of 62 measured slopes, all under 10 cm⁻¹ per GPa, were met within 0.4, and nine in ten within 1.1."}, "notes": ["A Grüneisen parameter is −d ln ν/d ln V, and a slope is that times the frequency over the bulk modulus, both at zero pressure and 0 K.", "In our tests, two codes' Grüneisen parameters differed by up to 0.15 for lines above 170 cm⁻¹, and mostly by up to 0.4 for those from 90 to 150, and none under 90 was compared. For a line near 90 cm⁻¹ that pressure softens fast, they were −5.9 and −4.4.", "Polar modes are taken at their transverse frequencies."], "values": {"highest_mode_slope_cm-1_per_GPa": 6.4, "highest_mode_gruneisen_parameter": 1.3, "least_gruneisen_parameter_of_modes_from_50_cm-1": -1.1, "modes": [{"frequency_cm-1": 63, "symmetry": "T1", "allowed_in": "neither Raman nor infrared", "gruneisen_parameter": -1.1, "slope_cm-1_per_GPa": -0.9, "kinetic_energy_and_motion": "Ga 51%, As 49%"}, {"frequency_cm-1": 64, "symmetry": "E", "allowed_in": "Raman", "gruneisen_parameter": -1.0, "slope_cm-1_per_GPa": -0.9, "kinetic_energy_and_motion": "Ga 51%, As 49%"}, {"frequency_cm-1": 67, "symmetry": "T2", "allowed_in": "Raman and infrared", "gruneisen_parameter": -1.0, "slope_cm-1_per_GPa": -0.9, "kinetic_energy_and_motion": "As 53%, Ga 43%"}, {"frequency_cm-1": 82, "symmetry": "T1", "allowed_in": "neither Raman nor infrared", "gruneisen_parameter": -1.0, "slope_cm-1_per_GPa": -1.2, "kinetic_energy_and_motion": "Ga 58%, As 42%"}, {"frequency_cm-1": 90, "symmetry": "T2", "allowed_in": "Raman and infrared", "gruneisen_parameter": -1.0, "slope_cm-1_per_GPa": -1.2, "kinetic_energy_and_motion": "As 52%, Ga 39%"}, {"frequency_cm-1": 210, "symmetry": "A1", "allowed_in": "Raman", "gruneisen_parameter": 0.54, "slope_cm-1_per_GPa": 1.5, "kinetic_energy_and_motion": "Ga 54%, As 46%"}, {"frequency_cm-1": 211, "symmetry": "T2", "allowed_in": "Raman and infrared", "gruneisen_parameter": 0.61, "slope_cm-1_per_GPa": 1.8, "kinetic_energy_and_motion": "As 66%, Ga 33%"}, {"frequency_cm-1": 220, "symmetry": "E", "allowed_in": "Raman", "gruneisen_parameter": 1.21, "slope_cm-1_per_GPa": 3.7, "kinetic_energy_and_motion": "As 100%"}, {"frequency_cm-1": 223, "symmetry": "A1", "allowed_in": "Raman", "gruneisen_parameter": 1.18, "slope_cm-1_per_GPa": 3.6, "kinetic_energy_and_motion": "As 98%"}, {"frequency_cm-1": 234, "symmetry": "T2", "allowed_in": "Raman and infrared", "gruneisen_parameter": 1.44, "slope_cm-1_per_GPa": 4.6, "kinetic_energy_and_motion": "Ga 71%, As 29%; stretches Ga–As"}, {"frequency_cm-1": 235, "symmetry": "A1", "allowed_in": "Raman", "gruneisen_parameter": 1.61, "slope_cm-1_per_GPa": 5.2, "kinetic_energy_and_motion": "As 57%, Ga 43%; stretches Ga–As"}, {"frequency_cm-1": 242, "symmetry": "T2", "allowed_in": "Raman and infrared", "gruneisen_parameter": 1.35, "slope_cm-1_per_GPa": 4.5, "kinetic_energy_and_motion": "Ga 70%, As 29%; stretches Ga–As"}, {"frequency_cm-1": 247, "symmetry": "T1", "allowed_in": "neither Raman nor infrared", "gruneisen_parameter": 1.69, "slope_cm-1_per_GPa": 5.7, "kinetic_energy_and_motion": "As 58%, Ga 42%; stretches Ga–As"}, {"frequency_cm-1": 251, "symmetry": "T2", "allowed_in": "Raman and infrared", "gruneisen_parameter": 1.53, "slope_cm-1_per_GPa": 5.3, "kinetic_energy_and_motion": "As 51%, Ga 49%; stretches Ga–As"}, {"frequency_cm-1": 255, "symmetry": "E", "allowed_in": "Raman", "gruneisen_parameter": 1.46, "slope_cm-1_per_GPa": 5.1, "kinetic_energy_and_motion": "As 51%, Ga 49%; stretches Ga–As"}, {"frequency_cm-1": 256, "symmetry": "T1", "allowed_in": "neither Raman nor infrared", "gruneisen_parameter": 1.46, "slope_cm-1_per_GPa": 5.1, "kinetic_energy_and_motion": "As 51%, Ga 49%; stretches Ga–As"}, {"frequency_cm-1": 262, "symmetry": "T2", "allowed_in": "Raman and infrared", "gruneisen_parameter": 1.27, "slope_cm-1_per_GPa": 4.5, "kinetic_energy_and_motion": "Ga 52%, As 48%; stretches Ga–As"}, {"frequency_cm-1": 361, "symmetry": "T2", "allowed_in": "Raman and infrared", "gruneisen_parameter": 1.3, "slope_cm-1_per_GPa": 6.4, "kinetic_energy_and_motion": "Al 81%, As 18%; stretches Al–As"}], "bulk_modulus_GPa": 73}, "structure": {"cell": {"a": 11.337}, "sites": [["Ga", "4a", 0, 0, 0], ["Ga", "24g", 0.0002, 0.25, 0.25], ["Al", "4b", 0.5, 0.5, 0.5], ["As", "16e", 0.3751, 0.3751, 0.3751], ["As", "16e", 0.875, 0.875, 0.875]], "relaxed_in": "r²SCAN", "starting_structure": "an ordered model of a disordered alloy, made by putting other elements into a structure from the Materials Project or the Crystallography Open Database and relaxing it with the learned potential PET-OMat"}, "ground_state": {"method": "r²SCAN", "program": "dft", "energy_above_hull_meV_per_atom": 1, "magnetic_order": "none"}, "notes_on_the_results": {"notes": ["A separate calculation of its harmonic spectrum, by frozen waves, found no imaginary mode at its own wavevectors.", "The remaining notes are on the crystal's structure and ground state.", "At its size, the gap in r²SCAN is typically 20 to 40% too narrow, by our tests, and can be under half the real one."]}, "run_times": {"this_property": ["r²SCAN relaxation in a fixed cell, 3 runs (16 atoms, 5×5×5 k-mesh): from 7 s to 9 s (both of those: 2 steps) on 16 vCPUs (AMD EPYC), summing to 23 s.", "r²SCAN DFPT Γ-point phonons with their ground state, 3 runs (16 atoms, 4×4×4 k-mesh): 56 s to 2.1 min each on 16 vCPUs, summing to 4.0 min.", "Together these used 70 vCPU-minutes."]}}